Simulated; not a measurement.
{"formula": "NaLa2RuO6", "space_group": "P2_1/c", "property": "magnetic ordering temperature, exchange couplings and magnons", "method": {"name": "r²SCAN fit to collinear orders' energies, with a classical Monte Carlo", "program": "The DFT code and UppASD 6.0.2", "known_error": "On insulators in our tests, it came within a quarter of the measured ordering temperature for 8 of 17, and was mostly too high."}, "notes": ["These values belong to the calculated collinear order, which may well not be the real one, and another order would have others.", "The couplings are from the energies of collinear orders, with the relaxed crystal held. 17 runs were made, in cells of up to 40 atoms. The k-meshes have 16 to 36 points.", "The model leaves out anisotropy, which can hold a collinear order against a small gain.", "The Curie–Weiss temperature is much rougher than an ordering temperature, and can have the wrong sign where couplings compete.", "A coupling's neighbours are the number of such pairs that an atom of its first site has, on average.", "With the same couplings, quantum spins S would have mean-field and Curie–Weiss temperatures (S + 1)/S times as large as these classical ones.", "The remaining notes are on the crystal's structure and ground state.", "r²SCAN can choose the wrong magnetic order, or give one to a crystal that really has none."], "caution": "Some of these results are doubtful; see the notes after them.", "values": {"neel_temperature_K": null, "mean_field_temperature_K": null, "curie_weiss_temperature_K": -51, "model_keeps_the_order": false, "magnon_bandwidth_meV": null, "mean_spins_with_what_they_induce_μB": {"Ru": 3.0}, "chief_couplings": [{"pair": "Ru–Ru", "distance_Å": 5.6, "neighbours": 2, "spins": "parallel", "J_meV": -0.1}, {"pair": "Ru–Ru", "distance_Å": 5.7, "neighbours": 4, "spins": "opposed", "J_meV": -0.46}, {"pair": "Ru–Ru", "distance_Å": 5.74, "neighbours": 4, "spins": "opposed", "J_meV": -1.7}, {"pair": "Ru–Ru", "distance_Å": 5.93, "neighbours": 2, "spins": "parallel", "J_meV": -2.09}, {"pair": "Ru–Ru", "distance_Å": 8.16, "neighbours": 2, "spins": "parallel", "J_meV": -0.08}]}, "structure": {"cell": {"a": 5.604, "b": 5.929, "c": 9.745, "beta": 124.61}, "sites": [["Na", "2a", 0, 0, 0], ["La", "4e", 0.2317, 0.0641, 0.7476], ["Ru", "2d", 0.5, 0, 0.5], ["O", "4e", 0.1657, 0.1759, 0.4518], ["O", "4e", 0.2692, 0.7221, 0.4393], ["O", "4e", 0.3748, 0.041, 0.2693]], "relaxed_in": "r²SCAN", "starting_structure": "a measured one from the Crystallography Open Database"}, "measured": ["The measured magnetic order is antiferromagnetic, in an incommensurate pattern, probably of two interpenetrating helices, at 4 K, by neutron diffraction, on a powder (Aczel et al., arXiv:1209.4882, 2012).", "The measured Néel temperature is about 16 K, by neutron diffraction, on a powder (Aczel et al., arXiv:1209.4882, 2012).", "A real order can be non-collinear, or repeat over a longer distance than any of the few arrangements that are calculated."], "ground_state": {"method": "r²SCAN", "program": "dft", "energy_above_hull_meV_per_atom": 0, "magnetic_order": "antiferromagnetic"}, "notes_on_the_results": {"notes": ["They are fitted to E = −Σ J e·e over pairs of unit vectors, so a positive J favours parallel spins. There are 6 couplings, out to 8.2 Å, which take in those of longer bonds. Of the couplings, 1 is too small to tell from none, and taken as none. The fit misses the energies by 0.06 meV per spin, where those energies span 8.8 meV per spin.", "All of one atom's couplings add up to: Ru +4.12 meV. In such a sum each counts as positive where it favours this order. In the model, parallel spins lie 8.7 meV per spin above this order, with the structure held.", "Cooled in UppASD, the model ends in a spiral or canted state, 1.1 meV per spin below this order. That gain is 34.5% of the cooled state's energy. In that state the Ru–Ru pairs at 5.74 Å that are opposed in this order have a mean cosine of −0.50, and the Ru–Ru pairs at 5.93 Å that are parallel in this order have a mean cosine of −0.50.", "In a classical Monte Carlo (UppASD) the cooled state orders at 12 K, against 24 K in mean field. Since that state isn't the collinear order that was calculated, neither of its temperatures is given as a value.", "The remaining notes are on the crystal's structure and ground state.", "Without a U, the gap in r²SCAN of a compound with moments on an open d shell can be several times too narrow.", "The ground state leaves out spin–orbit coupling, which is strong on Ru, and can change or remove the moments, and with them the order and any gap."]}, "run_times": {"this_property": ["r²SCAN single point, 16 runs (spin-polarised): from 11 s (20 atoms, 36 k-points) to 27 s (40 atoms, 16 k-points) on 16 vCPUs (AMD EPYC), summing to 4.5 min.", "r²SCAN single point (20 atoms, 36 k-points, spin-polarised): 20 s on 4 vCPUs (AMD EPYC).", "UppASD, classical Heisenberg Monte Carlo temperature scan with the model's ground state (2 spins and 14 couplings per cell, supercells of some thousands of spins): 24 s on 16 vCPUs (AMD EPYC).", "Together these used 80 vCPU-minutes."]}}